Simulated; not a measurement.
{"formula": "YBi2PuO8", "space_group": "C2/m", "property": "relaxed structure and formation energy", "method": {"name": "r²SCAN", "program": "dft", "known_error": "On compounds of Pa to Cm in our tests, with or without rVV10, it missed over 50 measured formation enthalpies by 0.07 to 0.08 eV per atom and 147 volumes by 2.2% on average."}, "notes": ["A learned potential took the relaxation's first steps, and DFT finished it. No distortion of lower symmetry was looked for, except any that an order of spins or orbitals brings, so the crystal may be unstable against one.", "The values with spin–orbit coupling rest on a further run, with no atom moved and the spins started along c. All the others leave it out. With Pa to Cm we haven't tested the coupling's effect on the formation energy against measurement, and it can differ much between functionals and between programs.", "The hull is built from a list of measured and predicted phases of these elements, in the same method. Most of those were relaxed by a learned potential and then loosely by DFT, which in a few left the potential's cell as it was.", "In our tests the cohesive energies of 22 transition metals missed by 0.4 eV per atom on average, and a compound carries its elements' errors in proportion.", "In our tests the cohesive energies of Th to Cm missed by up to 1 eV per atom.", "Without spin–orbit coupling, which lowers free atoms of Tl, Pb, Bi and Po, the cohesive energy is too high.", "The density takes Pu's mass number as 244.", "A label such as O1 counts that element's sites, in the structure's order.", "Our list of phases has no other structure of this formula, so none was compared.", "A partly filled 5f shell has several states in r²SCAN, and a calculation can end in one that is up to 0.1 eV per atom above the lowest, with another gap and another ranking of the magnetic orders.", "The moments on plutonium are the spins alone, without the orbital moment, which opposes the spin and is usually as large or larger. The real moments on plutonium, and their order, may be quite different, or they may vanish.", "Plutonium has no stable isotope, so this crystal is radioactive.", "Its gap is called direct or indirect in the zone of the magnetic cell, which is twice as large as the crystal's primitive cell and folds its bands. r²SCAN puts the filled 5f levels of plutonium too high and the empty ones too low, so the real gap may be much wider than r²SCAN's, as it was by 1.5 to 2 eV in our tests of three dioxides.", "With spin–orbit coupling a gap in r²SCAN is usually too narrow, so it needn't be nearer the real one than the gap without.", "r²SCAN can choose the wrong magnetic order, or give one to a crystal that really has none."], "values": {"formation_energy_eV_per_atom": -2.216, "energy_above_hull_meV_per_atom": 93, "cohesive_energy_eV_per_atom": 5.1, "band_gap_eV": 1.18, "gap_is_direct": false, "least_direct_gap_eV": 1.25, "density_g_per_cm3": 7.49, "volume_Å3_per_atom": 16.25, "magnetic_order": "antiferromagnetic", "kind_of_order_is_decided_in_this_method": true, "net_moment_μB_per_formula_unit": 0.0, "formation_energy_with_spin_orbit_eV_per_atom": -2.187, "band_gap_with_spin_orbit_eV": 0.96, "dimensions_of_bonding": 3, "is_polar": false, "nearest_neighbours_Å": {"Pu–O": 1.86, "Bi–O": 2.13, "Y–O": 2.27}, "neighbours": {"Y": "6 O (2 at 2.27, 2 at 2.29 and 2 at 2.32 Å) [YO₆ octahedron, angles 71 to 109°]", "Bi": "6 O (3 at 2.13 to 2.18 and 3 at 2.62 to 2.77 Å) [BiO₃ trigonal pyramid]", "Pu": "6 O (2 at 1.86, 2 at 1.96 and 2 at 2.26 Å) [PuO₆ octahedron, uneven bonds, angles 79 to 101°]", "O1": "2 Bi at 2.18 Å and 1 Y at 2.29 Å", "O2": "1 Pu at 1.86 Å and 2 Bi at 2.62 Å", "O3": "1 Pu at 1.96 Å, 1 Y at 2.32 Å and 1 Bi at 2.77 Å", "O4": "1 Bi at 2.13 Å, 1 Pu at 2.26 Å and 1 Y at 2.27 Å"}, "shortest_distances_of_other_pairs_Å": {"Bi–Bi": 3.32, "Y–Pu": 3.49, "Bi–Pu": 3.96, "Y–Bi": 3.99}, "lowest_mixture_of_other_formulas": [{"formula": "BiO2", "space_group": "C2/c", "share_of_atoms": 0.5, "formation_energy_eV_per_atom": -1.1, "structure_is_from": "the Materials Project"}, {"formula": "YPuO4", "space_group": "R-3m", "share_of_atoms": 0.5, "formation_energy_eV_per_atom": -3.519, "structure_is_from": "OQMD"}], "energy_above_that_mixture_meV_per_atom": 93}, "structure": {"cell": {"a": 7.538, "b": 7.407, "c": 6.988, "beta": 92.04}, "sites": [["Y", "2a", 0, 0, 0], ["Bi", "4i", 0.4745, 0, 0.7632], ["Pu", "2c", 0, 0, 0.5], ["O", "4g", 0, 0.3093, 0], ["O", "4h", 0, 0.2511, 0.5], ["O", "4i", 0.1628, 0, 0.2882], ["O", "4i", 0.1916, 0, 0.7565]], "relaxed_in": "r²SCAN", "before_relaxation": {"source": "a calculated one from the Alexandria database", "space_group": "C2/m", "cell": {"a": 7.495, "b": 7.457, "c": 7.01, "beta": 90.87}, "sites": [["Y", "2a", 0, 0, 0], ["Bi", "4i", 0.4858, 0, 0.7595], ["Pu", "2c", 0, 0, 0.5], ["O", "4g", 0, 0.3077, 0], ["O", "4h", 0, 0.2577, 0.5], ["O", "4i", 0.171, 0, 0.2813], ["O", "4i", 0.1876, 0, 0.7424]]}}, "notes_on_the_results": {"notes": ["The lowest orders that were compared lie within 1 meV per magnetic atom of each other, so in this method the crystal would order only below about 10 K, if at all, unless other pairs of spins couple more strongly.", "Through its 6 O, Y shares edges with 2 Pu, and corners with 8 Bi. Through its 6 O, Bi shares edges with 2 Bi, and corners with 4 Y and 4 Pu. Through its 6 O, Pu shares edges with 2 Y, and corners with 8 Bi.", "The formation energy is relative to hcp Y (ferromagnetic in r²SCAN, unlike the real metal; the moments lower that metal by about 40 meV per Y atom), rhombohedral Bi, distorted δ-Pu (not its usual form, antiferromagnetic in r²SCAN, unlike the real metal) and O₂ molecules.", "Spin–orbit coupling changes the gap by at most a third, and on average narrows the direct gaps by under a third of the least one, so the bands are taken not to be inverted by it."]}, "run_times": {"relaxation_and_ground_state": ["The learned potential PET-OMat, first guess at the structure, which DFT may not use (12 atoms): 6 s on 4 vCPUs (AMD EPYC).", "r²SCAN single point, 6 runs (12 atoms): from 12 s (54 k-points, light settings) to 83 s (54 k-points, spin-polarised) on 4 vCPUs (Intel Xeon), summing to 3.7 min.", "r²SCAN single point, 14 runs (spin-polarised): from 8 s (24 atoms, 36 k-points, light settings) to 38 s (24 atoms, 30 k-points, light settings) on 16 vCPUs, summing to 4.9 min.", "r²SCAN relaxation (12 atoms, 96 k-points, spin-polarised, 13 steps): 53 s on 16 vCPUs (AMD EPYC).", "r²SCAN single point with band energies, 3 runs (24 atoms, spin-polarised): from 19 s (16 k-points, bands at 13 k-points) to 76 s (5×5×5 k-mesh, bands at 44 k-points) on 16 vCPUs (Intel Xeon), summing to 2.6 min.", "r²SCAN+SOC single point with band energies, 2 runs (24 atoms, 16 k-points): 65 s (bands at 13 k-points) and 31 min (with a search for the band edges over many further k-points) on 16 vCPUs.", "Together these used 11 vCPU-hours."]}}